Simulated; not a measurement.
{"formula": "BaAu2BiAs", "space_group": "P2_1/m", "property": "band gap", "method": {"name": "HSE06, without phonons or spin–orbit coupling, but for the values that name the coupling", "program": "dft", "known_error": "In our tests HSE06 closed several narrow gaps, of up to 0.3 eV, and an optical one of 0.75 eV. A zero can also be false where the real crystal has a lower symmetry."}, "values": {"band_gap_eV": 0.0, "band_gap_with_spin_orbit_eV": 0.0}, "structure": {"cell": {"a": 4.871, "b": 4.638, "c": 11.316, "beta": 89.91}, "sites": [["Ba", "2e", 0.2393, 0.25, 0.2748], ["Au", "2e", 0.2705, 0.25, 0.8365], ["Au", "2e", 0.6883, 0.25, 0.4845], ["Bi", "2e", 0.7529, 0.25, -0.0006], ["As", "2e", 0.1946, 0.25, 0.6162]], "relaxed_in": "r²SCAN+rVV10", "starting_structure": "a calculated one from the Open Quantum Materials Database"}, "ground_state": {"method": "r²SCAN+rVV10", "program": "dft", "energy_above_hull_meV_per_atom": 38, "band_gap_eV": 0.0, "band_gap_with_spin_orbit_eV": 0.0, "magnetic_order": "none"}, "notes_on_the_results": {"notes": ["When HSE06 is made self-consistent with spin–orbit coupling, there is still no gap."]}, "run_times": {"this_property": ["HSE06 single point with band energies (10 atoms, 64 k-points, bands at 7 k-points): 36 s on 16 vCPUs (AMD EPYC).", "r²SCAN+SOC single point with band energies (10 atoms, 100 k-points, with a search for the band edges over many further k-points): 34 s on 16 vCPUs (AMD EPYC).", "HSE06+SOC single point with band energies (10 atoms, 64 k-points, bands at 3 k-points): 3.4 min on 32 vCPUs (AMD EPYC).", "r²SCAN single point (10 atoms, 40 k-points): 12 s on 4 vCPUs (AMD EPYC).", "r²SCAN single point (10 atoms, 336 k-points): 13 s on 16 vCPUs (AMD EPYC).", "r²SCAN single point with band energies (10 atoms, 192 k-points, bands at 248 k-points): 18 s on 16 vCPUs (AMD EPYC).", "Together these used 2.3 vCPU-hours."]}}